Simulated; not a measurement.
{"formula": "ZrWO4", "space_group": "I4_1/amd", "property": "orbital make-up of the electronic states", "method": {"name": "r²SCAN+U (U = 3 eV on W), with Löwdin's projections of the states", "program": "our DFT code", "known_error": "In our tests on eleven compounds of Cr to Ni, VASP's U, which acts on other orbitals than our DFT code's, gave the d states 1 to 9 points more of the valence edge, in one made the lowest empty state another band's, and moved the d states' centre up by up to 0.4 eV and the anion's p down by up to 0.6 in the five where those were compared, while another choice of orbitals often changes a share by 10 to 60% of itself."}, "notes": ["Our DFT code projects the states on free atoms' orbitals, made orthogonal by Löwdin's method, and our own script averages over energy, so counts and shares are approximate.", "A shell's centre is the mean energy of the middle 80% of its filled states, over all its element's atoms, and its marks are the means around their 10% and 90% points. Its count includes its share of the bonds, so a formally empty shell has one too.", "What a shell has below the lowest energy that is counted, as in the 2s bands of N, O and F, is left out, so its count can be short.", "Energies are from the valence-band top, and states are counted down to −12 eV. A shell may have gaps between its marks, so its centre is a mean and needn't be a level. Weight in a distant band can pull a mark far out, and the centre too.", "The U lowers the filled states of the shell that it acts on and raises the empty ones, so these figures depend on its size.", "The shares of the highest filled and the lowest empty state are means over any states that are degenerate with them. Those within 0.3 eV can differ, since a flatter band nearby can outweigh that state.", "The rest of the states lies in shells that aren't named, such as most elements' outer s, or in no orbital, as between the atoms. Most metals' empty p shells aren't projected on, so their neighbours' counts and shares take in part of that weight.", "These states are calculated without spin–orbit coupling, which would split W 5d.", "The remaining notes are on the crystal's structure and ground state.", "The gap in r²SCAN+U may be too narrow, but a U on Mo or W can also open a gap in a crystal that is really a metal.", "The magnetic orders were compared without spin–orbit coupling, which is strong on W, and can change which is lowest.", "r²SCAN+U can choose the wrong magnetic order, or give one to a crystal that really has none."], "caution": "The crystal's structure or ground state is in some doubt; see the notes after the results.", "values": {"filled_shells": {"Zr 4d": {"electrons_per_atom": 1.6, "centre_eV": -4.94, "lower_mark_eV": -6.7, "upper_mark_eV": -2.3}, "W 5d": {"electrons_per_atom": 3.5, "centre_eV": -3.47, "lower_mark_eV": -6.7, "upper_mark_eV": -0.3}, "O 2p": {"electrons_per_atom": 4.9, "centre_eV": -4.05, "lower_mark_eV": -6.4, "upper_mark_eV": -1.9}}, "shares_within_0.3_eV_of_the_valence_band_top_percent": {"W 5d": 58, "O 2p": 36, "Zr 4d": 2, "the rest": 3}, "shares_within_0.3_eV_of_the_conduction_band_bottom_percent": {"Zr 4d": 74, "W 5d": 13, "O 2p": 7, "the rest": 5}, "shares_of_the_highest_filled_state_percent": {"W 5d": 57, "O 2p": 38, "Zr 4d": 2, "the rest": 3}, "shares_of_the_lowest_empty_state_percent": {"Zr 4d": 82, "O 2p": 9, "the rest": 9}, "other_spins_edge_below_the_valence_band_top_eV": 1.16, "other_spins_edge_above_the_conduction_band_bottom_eV": 0.1, "top_and_bottom_have_opposite_spins": false}, "structure": {"origin_choice": 2, "cell": {"a": 5.026, "c": 10.055}, "sites": [["Zr", "4a", 0, 0.75, 0.125], ["W", "4b", 0, 0.25, 0.375], ["O", "16f", 0.2561, 0, 0]], "relaxed_in": "r²SCAN+U (U = 3 eV on W)", "starting_structure": "a calculated one from the Alexandria database"}, "ground_state": {"method": "r²SCAN+U", "program": "our DFT code", "energy_above_hull_meV_per_atom": 42, "magnetic_order": "ferromagnetic"}, "notes_on_the_results": {"notes": ["The remaining notes are on the crystal's structure and ground state.", "The electrons with a U may settle in several states, and this is the lowest that a search found in this cell."]}, "run_times": {"this_property": ["Our DFT code, r²SCAN+U single point with density of states (12 atoms, 6×6×6 k-mesh, 13×13×13 k-mesh for the density of states, spin-polarised): 26 s on 16 vCPUs (AMD EPYC)."]}}